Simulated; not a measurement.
{"formula": "MgZrIrIn", "space_group": "F-43m", "property": "phonon spectrum", "method": {"name": "harmonic phonons by finite displacements in r²SCAN", "program": "The DFT code for the forces and phonopy 4.13 for the interpolation, with our own scripts for the force constants and sums", "known_error": "In our tests of r²SCAN on insulators without moments, the highest optical frequency at Γ, without any longitudinal shift, was typically 1.3% from the measured one (91 crystals) and the entropy at 298 K 1.2% (62), with nine in ten within about 6 and 4%, but one soft polar mode was 30% too low."}, "notes": ["The force constants are from frozen waves at 6 distinct wavevectors, on a superlattice that is at least 13 Å across.", "The LO–TO splitting is from Born charges and ε∞ found by perturbation theory with r²SCAN.", "The optical frequencies at Γ are without the shift of the longitudinal modes.", "The sums over the modes are given whether or not the crystal survives to each temperature, and leave out anharmonicity and thermal expansion.", "An instability between the calculated wavevectors could be missed, as could a weak one to a uniform strain.", "The Debye temperature is that of a Debye spectrum with the same mean frequency, and can lie far from the usual one, which rests on the sound waves.", "The dispersion's lines are in the reciprocal axes of the conventional cell, and run from Γ up to the wave that doubles the primitive cell. A point with * is interpolated, which is least sure for the lowest branches, and can make a real mode imaginary. At ζ = 0 the longitudinal modes have their shift for that direction.", "The values leave out spin–orbit coupling.", "The remaining notes are on the crystal's structure and ground state.", "In an intermetallic compound, boride, carbide or silicide of a transition metal, the gap in r²SCAN can be too wide as well as too narrow."], "values": {"has_imaginary_modes": false, "highest_frequency_cm-1": 316, "optical_frequencies_at_gamma_cm-1": [128, 128, 128, 174, 174, 174, 294, 294, 294], "highest_longitudinal_frequency_at_gamma_cm-1": 300, "frequencies_at_zone_boundary_cm-1": {"X": [64, 64, 126, 131, 131, 135, 148, 148, 213, 277, 310, 310], "L": [78, 78, 107, 107, 109, 143, 173, 173, 177, 299, 299, 304]}, "dispersion_cm-1": {"(ζ, 0, 0)": {"ζ = 0": [0, 0, 0, 128, 128, 161, 174, 174, 186, 294, 294, 300], "ζ = 1/4*": [38, 38, 52, 120, 120, 158, 175, 175, 189, 296, 296, 298], "ζ = 1/2": [68, 68, 93, 107, 107, 150, 172, 172, 199, 291, 301, 301], "ζ = 3/4*": [70, 70, 116, 116, 118, 139, 160, 160, 209, 282, 308, 308], "ζ = 1": [64, 64, 126, 131, 131, 135, 148, 148, 213, 277, 310, 310]}, "(ζ, ζ, 0)": {"ζ = 0": [0, 0, 0, 128, 128, 161, 174, 174, 186, 294, 294, 300], "ζ = 1/4*": [28, 54, 79, 114, 130, 147, 171, 173, 193, 295, 296, 301], "ζ = 1/2": [50, 82, 103, 110, 131, 147, 160, 162, 192, 289, 301, 311], "ζ = 3/4*": [61, 87, 106, 127, 131, 136, 150, 152, 201, 281, 307, 315], "ζ = 1": [64, 64, 126, 131, 131, 135, 148, 148, 213, 277, 310, 310]}, "(ζ, ζ, ζ)": {"ζ = 0": [0, 0, 0, 128, 128, 161, 174, 174, 186, 294, 294, 300], "ζ = 1/8*": [25, 25, 55, 126, 126, 151, 174, 174, 190, 295, 295, 300], "ζ = 1/4*": [48, 48, 96, 121, 121, 137, 173, 173, 190, 297, 297, 300], "ζ = 3/8*": [68, 68, 108, 113, 113, 139, 173, 173, 182, 298, 298, 303], "ζ = 1/2": [78, 78, 107, 107, 109, 143, 173, 173, 177, 299, 299, 304]}}, "density_of_states": {"bin_width_cm-1": 20, "percent_of_modes": [0, 1, 3, 11, 6, 12, 11, 14, 9, 6, 2, 0, 0, 1, 10, 14]}, "mean_frequency_cm-1": 170, "mean_frequency_by_element_cm-1": {"Mg": 259, "Zr": 181, "Ir": 103, "In": 137}, "debye_temperature_of_the_mean_frequency_K": 326, "widest_gap_cm-1": 64, "branch_groups": [{"branches": 9, "range_cm-1": [0, 213], "kinetic_energy_percent": {"Ir": 33, "In": 32, "Zr": 27}}, {"branches": 3, "range_cm-1": [277, 316], "kinetic_energy_percent": {"Mg": 77, "Zr": 18}}], "zero_point_energy_meV_per_atom": 31.6, "vibrational_free_energy_meV_per_atom": {"50 K": 31, "100 K": 27, "200 K": 8, "298 K": -22, "600 K": -158, "1000 K": -396}, "vibrational_entropy_J_per_K_mol_atoms": {"50 K": 3.6, "100 K": 11.7, "200 K": 24.9, "298 K": 33.9, "600 K": 50.7, "1000 K": 63.3}, "isochoric_heat_capacity_J_per_K_mol_atoms": {"50 K": 7.6, "100 K": 15.7, "200 K": 21.6, "298 K": 23.3, "600 K": 24.5, "1000 K": 24.8}, "isochoric_specific_heat_at_298_K_J_per_g_K": 0.221, "mean_on_site_force_constant_N_per_m": {"Mg": 104, "Zr": 200, "Ir": 134, "In": 144}, "rms_displacement_along_one_axis_at_298_K_Å": {"Mg": 0.097, "Zr": 0.068, "Ir": 0.075, "In": 0.077}, "rms_displacement_along_one_axis_at_0_K_Å": {"Mg": 0.057, "Zr": 0.035, "Ir": 0.031, "In": 0.035}}, "structure": {"cell": {"a": 6.596}, "sites": [["Mg", "4a", 0, 0, 0], ["Zr", "4c", 0.25, 0.25, 0.25], ["Ir", "4b", 0.5, 0.5, 0.5], ["In", "4d", 0.75, 0.75, 0.75]], "relaxed_in": "r²SCAN", "starting_structure": "a calculated one from the Open Quantum Materials Database"}, "ground_state": {"method": "r²SCAN", "program": "dft", "energy_above_hull_meV_per_atom": 28, "magnetic_order": "none"}, "notes_on_the_results": {"notes": ["The zone's boundary is listed only where a wave doubles the cell. The softest mode there has 60% of its kinetic energy on Ir and 28% on In, and moves the atoms mostly across the wavevector."]}, "run_times": {"this_property": ["r²SCAN single point, 5 runs (4 atoms, 1,024 k-points): 7 to 36 s each on 4 vCPUs (AMD EPYC), summing to 2.3 min.", "r²SCAN single point, 14 runs: from 18 s (8 atoms, 512 k-points) to 44 s (16 atoms, 256 k-points) on 16 vCPUs (AMD EPYC), summing to 7.6 min.", "r²SCAN DFPT permittivity and Born charges with their ground state (4 atoms, 6×6×6 k-mesh, further k-points of its own for the field's response): 14 s on 4 vCPUs (AMD EPYC).", "phonopy, phonon spectrum and thermal properties from given force constants (4 atoms): 2 s on 4 vCPUs (AMD EPYC).", "phonopy, phonon density of states from given force constants (4 atoms): 2 s on 4 vCPUs (AMD EPYC).", "phonopy, phonon dispersion from given force constants (4 atoms): 2 s on 4 vCPUs (AMD EPYC).", "Together these used 2.2 vCPU-hours."]}}